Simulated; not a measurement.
{"formula": "Sc2Mg2InGa", "space_group": "P-6m2", "property": "Bader charges", "method": {"name": "r²SCAN, with Bader's analysis of the density", "program": "our DFT code", "known_error": "In our tests on over 100 crystals, our DFT code's and VASP's mean charges of an element differed by 0.01 e in the median, and by about 0.3 e at most, in perchlorates, where our DFT code's match a calculation with all the electrons."}, "notes": ["A Bader charge is not an oxidation state: in a salt it's usually smaller, and in an alloy it also counts how the atoms share the space.", "Our own script averages the atoms' charges, and gives any maximum of the density on a bond between two like atoms of a non-metal or metalloid to those atoms.", "Electrons between the atoms, as in an electride, count as an atom's unless the density has a maximum there."], "caution": "The crystal's structure or ground state is in some doubt; see the notes after the results.", "structure": {"cell": {"a": 4.715, "c": 6.527}, "sites": [["Sc", "2g", 0, 0, 0.2449], ["Mg", "1c", "1/3", "2/3", 0], ["Mg", "1f", "2/3", "1/3", 0.5], ["In", "1d", "1/3", "2/3", 0.5], ["Ga", "1e", "2/3", "1/3", 0]], "relaxed_in": "r²SCAN", "starting_structure": "a calculated one from the Open Quantum Materials Database"}, "values": {"mean_charges_e": {"Sc": 1.3, "Mg": 1.44, "In": -2.81, "Ga": -2.66}, "mean_basin_volumes_Å3": {"Sc": 14.3, "Mg": 7.2, "In": 43.5, "Ga": 39.2}}, "ground_state": {"method": "r²SCAN", "program": "our DFT code", "energy_above_hull_meV_per_atom": 47, "magnetic_order": "ferromagnetic", "kind_of_order_is_decided_in_this_method": false}, "notes_on_the_results": {"notes": ["The remaining notes are on the crystal's structure and ground state.", "The magnetic order is undecided, since the lowest states are too close to rank with confidence. DFT often gives a metal weak moments that the real one lacks, so this one's may not be real."]}, "run_times": {"this_property": ["Our DFT code, r²SCAN single point with Bader charges (6 atoms, 968 k-points, spin-polarised): 80 s on 4 vCPUs (AMD EPYC)."]}}